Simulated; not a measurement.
{"series": "Responses to fields and strains: ZnO with n Mg on cation sites, in a cell of 48 formula units, with the dopants in quasi-random arrangement 4, stress-free", "what_changes": "the number n", "about": "These values are gathered from the members' own records, and the series may have further members that aren't given here. A pair of members is compared in the methods that have both. The methods disagree on it if two put it in opposite orders, each by more than any stated margin, and it's otherwise too close to tell if one is within that margin. Signs are counted likewise. A percentage is null where the mean size is within the margin. Agreement between methods doesn't show that they're right.", "quantities": [{"quantity": "the wurtzite phase's static permittivity along c", "methods_and_checks": ["DFT, for one domain at 0 K, from structures that the learned potential PET-MAD proposed. Each functional has its own relaxations. Against measurements, the static permittivity of stress-free cells in r²SCAN+rVV10 had errors of +12 to +18% (2 values) in ZnO and its alloys."], "members": [{"member": "n = 0 (Zn48O48)", "r²SCAN+rVV10": 9.52, "r²SCAN": 9.65, "PBEsol": 10.86, "LDA": 10.11, "HSE06": 9.04}, {"member": "n = 12 (Zn36Mg12O48)", "r²SCAN+rVV10": 8.5, "r²SCAN": 8.61, "PBEsol": 9.39, "LDA": 8.81, "HSE06": 8.29}, {"member": "n = 24 (Zn24Mg24O48)", "r²SCAN+rVV10": 7.77, "r²SCAN": 7.83, "PBEsol": 8.45, "LDA": 7.99, "HSE06": 7.66}], "agreement": {"margin": 0.05, "all methods": {"on_each_member's_sign": {"agree": 3, "disagree": 0}, "on_each_pair's_order": {"agree": 3, "disagree": 0}}, "r²SCAN against r²SCAN+rVV10": {"on_each_member's_sign": {"agree": 3, "disagree": 0}, "on_each_pair's_order": {"agree": 3, "disagree": 0}, "mean_difference": 0.1, "mean_absolute_difference_as_percent_of_the_mean_size": 1.2, "mean_absolute_difference_in_changes_between_members_as_percent_of_their_mean_size": 4.0}, "PBEsol against r²SCAN+rVV10": {"on_each_member's_sign": {"agree": 3, "disagree": 0}, "on_each_pair's_order": {"agree": 3, "disagree": 0}, "mean_difference": 0.97, "mean_absolute_difference_as_percent_of_the_mean_size": 11.3, "mean_absolute_difference_in_changes_between_members_as_percent_of_their_mean_size": 37.7}, "LDA against r²SCAN+rVV10": {"on_each_member's_sign": {"agree": 3, "disagree": 0}, "on_each_pair's_order": {"agree": 3, "disagree": 0}, "mean_difference": 0.373, "mean_absolute_difference_as_percent_of_the_mean_size": 4.3, "mean_absolute_difference_in_changes_between_members_as_percent_of_their_mean_size": 21.1}, "HSE06 against r²SCAN+rVV10": {"on_each_member's_sign": {"agree": 3, "disagree": 0}, "on_each_pair's_order": {"agree": 3, "disagree": 0}, "mean_difference": -0.267, "mean_absolute_difference_as_percent_of_the_mean_size": 3.1, "mean_absolute_difference_in_changes_between_members_as_percent_of_their_mean_size": 21.1}}}, {"quantity": "the wurtzite phase's e33, in C/m²", "methods_and_checks": ["DFT, for one domain at 0 K, from structures that the learned potential PET-MAD proposed. Each functional has its own relaxations. Against measurements, the constants e of stress-free cells in r²SCAN+rVV10 had errors of +9 to +43% (3 values) in ZnO and its alloys."], "members": [{"member": "n = 0 (Zn48O48)", "r²SCAN+rVV10": 1.33, "r²SCAN": 1.26, "PBEsol": 1.25, "LDA": 1.32, "HSE06": 1.16}, {"member": "n = 12 (Zn36Mg12O48)", "r²SCAN+rVV10": 1.41, "r²SCAN": 1.35, "PBEsol": 1.34, "LDA": 1.41, "HSE06": 1.27}, {"member": "n = 24 (Zn24Mg24O48)", "r²SCAN+rVV10": 1.55, "r²SCAN": 1.49, "PBEsol": 1.49, "LDA": 1.57, "HSE06": 1.42}], "agreement": {"margin": 0.015, "all methods": {"on_each_member's_sign": {"agree": 3, "disagree": 0}, "on_each_pair's_order": {"agree": 3, "disagree": 0}}, "r²SCAN against r²SCAN+rVV10": {"on_each_member's_sign": {"agree": 3, "disagree": 0}, "on_each_pair's_order": {"agree": 3, "disagree": 0}, "mean_difference": -0.0633, "mean_absolute_difference_as_percent_of_the_mean_size": 4.4, "mean_absolute_difference_in_changes_between_members_as_percent_of_their_mean_size": 4.5}, "PBEsol against r²SCAN+rVV10": {"on_each_member's_sign": {"agree": 3, "disagree": 0}, "on_each_pair's_order": {"agree": 3, "disagree": 0}, "mean_difference": -0.07, "mean_absolute_difference_as_percent_of_the_mean_size": 4.9, "mean_absolute_difference_in_changes_between_members_as_percent_of_their_mean_size": 9.1}, "LDA against r²SCAN+rVV10": {"on_each_member's_sign": {"agree": 3, "disagree": 0}, "on_each_pair's_order": {"agree": 3, "disagree": 0}, "mean_difference": 0.00333, "mean_absolute_difference_as_percent_of_the_mean_size": 0.7, "mean_absolute_difference_in_changes_between_members_as_percent_of_their_mean_size": 13.6}, "HSE06 against r²SCAN+rVV10": {"on_each_member's_sign": {"agree": 3, "disagree": 0}, "on_each_pair's_order": {"agree": 3, "disagree": 0}, "mean_difference": -0.147, "mean_absolute_difference_as_percent_of_the_mean_size": 10.3, "mean_absolute_difference_in_changes_between_members_as_percent_of_their_mean_size": 18.2}}}, {"quantity": "the wurtzite phase's d33 with its plane clamped, in pm/V", "methods_and_checks": ["DFT, for one domain at 0 K, from structures that the learned potential PET-MAD proposed. Each functional has its own relaxations. Against measurements, the constants d of stress-free cells in r²SCAN+rVV10 had errors of +71 to +122% (2 values) in ZnO and its alloys."], "members": [{"member": "n = 0 (Zn48O48)", "r²SCAN+rVV10": 5.95, "r²SCAN": 5.71, "PBEsol": 5.75, "LDA": 5.51, "HSE06": 5.3}, {"member": "n = 12 (Zn36Mg12O48)", "r²SCAN+rVV10": 6.9, "r²SCAN": 6.64, "PBEsol": 6.79, "LDA": 6.54, "HSE06": 6.24}, {"member": "n = 24 (Zn24Mg24O48)", "r²SCAN+rVV10": 8.55, "r²SCAN": 8.13, "PBEsol": 8.59, "LDA": 8.41, "HSE06": 7.68}], "agreement": {"margin": 0.05, "all methods": {"on_each_member's_sign": {"agree": 3, "disagree": 0}, "on_each_pair's_order": {"agree": 3, "disagree": 0}}, "r²SCAN against r²SCAN+rVV10": {"on_each_member's_sign": {"agree": 3, "disagree": 0}, "on_each_pair's_order": {"agree": 3, "disagree": 0}, "mean_difference": -0.307, "mean_absolute_difference_as_percent_of_the_mean_size": 4.3, "mean_absolute_difference_in_changes_between_members_as_percent_of_their_mean_size": 6.9}, "PBEsol against r²SCAN+rVV10": {"on_each_member's_sign": {"agree": 3, "disagree": 0}, "on_each_pair's_order": {"agree": 3, "disagree": 0}, "mean_difference": -0.09, "mean_absolute_difference_as_percent_of_the_mean_size": 1.6, "mean_absolute_difference_in_changes_between_members_as_percent_of_their_mean_size": 9.2}, "LDA against r²SCAN+rVV10": {"on_each_member's_sign": {"agree": 3, "disagree": 0}, "on_each_pair's_order": {"agree": 3, "disagree": 0}, "mean_difference": -0.313, "mean_absolute_difference_as_percent_of_the_mean_size": 4.4, "mean_absolute_difference_in_changes_between_members_as_percent_of_their_mean_size": 11.5}, "HSE06 against r²SCAN+rVV10": {"on_each_member's_sign": {"agree": 3, "disagree": 0}, "on_each_pair's_order": {"agree": 3, "disagree": 0}, "mean_difference": -0.727, "mean_absolute_difference_as_percent_of_the_mean_size": 10.2, "mean_absolute_difference_in_changes_between_members_as_percent_of_their_mean_size": 8.5}}}, {"quantity": "the wurtzite phase's thickness coupling kt², in %", "methods_and_checks": ["DFT, for one domain at 0 K, from structures that the learned potential PET-MAD proposed. Each functional has its own relaxations. This quantity wasn't checked against measurements in ZnO."], "members": [{"member": "n = 0 (Zn48O48)", "r²SCAN+rVV10": 8.6, "r²SCAN": 7.8, "PBEsol": 6.9, "LDA": 7.5, "HSE06": 7.1}, {"member": "n = 12 (Zn36Mg12O48)", "r²SCAN+rVV10": 11.4, "r²SCAN": 10.5, "PBEsol": 9.9, "LDA": 10.5, "HSE06": 9.8}, {"member": "n = 24 (Zn24Mg24O48)", "r²SCAN+rVV10": 16.2, "r²SCAN": 14.8, "PBEsol": 14.6, "LDA": 15.7, "HSE06": 13.8}], "agreement": {"margin": 0.15, "all methods": {"on_each_member's_sign": {"agree": 3, "disagree": 0}, "on_each_pair's_order": {"agree": 3, "disagree": 0}}, "r²SCAN against r²SCAN+rVV10": {"on_each_member's_sign": {"agree": 3, "disagree": 0}, "on_each_pair's_order": {"agree": 3, "disagree": 0}, "mean_difference": -1.03, "mean_absolute_difference_as_percent_of_the_mean_size": 8.6, "mean_absolute_difference_in_changes_between_members_as_percent_of_their_mean_size": 7.9}, "PBEsol against r²SCAN+rVV10": {"on_each_member's_sign": {"agree": 3, "disagree": 0}, "on_each_pair's_order": {"agree": 3, "disagree": 0}, "mean_difference": -1.6, "mean_absolute_difference_as_percent_of_the_mean_size": 13.3, "mean_absolute_difference_in_changes_between_members_as_percent_of_their_mean_size": 2.6}, "LDA against r²SCAN+rVV10": {"on_each_member's_sign": {"agree": 3, "disagree": 0}, "on_each_pair's_order": {"agree": 3, "disagree": 0}, "mean_difference": -0.833, "mean_absolute_difference_as_percent_of_the_mean_size": 6.9, "mean_absolute_difference_in_changes_between_members_as_percent_of_their_mean_size": 7.9}, "HSE06 against r²SCAN+rVV10": {"on_each_member's_sign": {"agree": 3, "disagree": 0}, "on_each_pair's_order": {"agree": 3, "disagree": 0}, "mean_difference": -1.83, "mean_absolute_difference_as_percent_of_the_mean_size": 15.2, "mean_absolute_difference_in_changes_between_members_as_percent_of_their_mean_size": 11.8}}}, {"quantity": "the wurtzite phase's C33, in GPa", "methods_and_checks": ["DFT, for one domain at 0 K, from structures that the learned potential PET-MAD proposed. Each functional has its own relaxations. Against measurements, the stiffness of stress-free cells in r²SCAN+rVV10 had errors of −19 to +14% (5 values) in ZnO and its alloys."], "members": [{"member": "n = 0 (Zn48O48)", "r²SCAN+rVV10": 223.0, "r²SCAN": 221.0, "PBEsol": 217.0, "LDA": 239.0, "HSE06": 219.0}, {"member": "n = 12 (Zn36Mg12O48)", "r²SCAN+rVV10": 204.0, "r²SCAN": 203.0, "PBEsol": 197.0, "LDA": 215.0, "HSE06": 204.0}, {"member": "n = 24 (Zn24Mg24O48)", "r²SCAN+rVV10": 181.0, "r²SCAN": 183.0, "PBEsol": 174.0, "LDA": 187.0, "HSE06": 185.0}], "agreement": {"margin": 1.5, "all methods": {"on_each_member's_sign": {"agree": 3, "disagree": 0}, "on_each_pair's_order": {"agree": 3, "disagree": 0}}, "r²SCAN against r²SCAN+rVV10": {"on_each_member's_sign": {"agree": 3, "disagree": 0}, "on_each_pair's_order": {"agree": 3, "disagree": 0}, "mean_difference": -0.333, "mean_absolute_difference_as_percent_of_the_mean_size": 0.8, "mean_absolute_difference_in_changes_between_members_as_percent_of_their_mean_size": 9.5}, "PBEsol against r²SCAN+rVV10": {"on_each_member's_sign": {"agree": 3, "disagree": 0}, "on_each_pair's_order": {"agree": 3, "disagree": 0}, "mean_difference": -6.67, "mean_absolute_difference_as_percent_of_the_mean_size": 3.3, "mean_absolute_difference_in_changes_between_members_as_percent_of_their_mean_size": 2.4}, "LDA against r²SCAN+rVV10": {"on_each_member's_sign": {"agree": 3, "disagree": 0}, "on_each_pair's_order": {"agree": 3, "disagree": 0}, "mean_difference": 11.0, "mean_absolute_difference_as_percent_of_the_mean_size": 5.4, "mean_absolute_difference_in_changes_between_members_as_percent_of_their_mean_size": 23.8}, "HSE06 against r²SCAN+rVV10": {"on_each_member's_sign": {"agree": 3, "disagree": 0}, "on_each_pair's_order": {"agree": 3, "disagree": 0}, "mean_difference": 0.0, "mean_absolute_difference_as_percent_of_the_mean_size": 1.3, "mean_absolute_difference_in_changes_between_members_as_percent_of_their_mean_size": 19.0}}}]}